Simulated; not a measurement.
{"material": "Y(0001) on HfGeO₄(112) (scheelite structure)", "family": "metal films on ceramics with which they would react", "design": {"metal": "Y(0001)", "substrate": "HfGeO4(112)"}, "interface": "Y(0001) on HfGeO₄(112) (scheelite structure)", "metal_structure": "hcp", "model": "A clean film on a clean face, at 0 K. It is strained to a common cell with at least six of its atoms to a layer, and never to a smaller one or a multiple of that, even where the two lattices match, so it usually meets the face at many different sites. The work of adhesion is the work to part them, or twice the metal's surface energy if that is less. The contact angle follows from it by the Young–Dupré equation.", "method": "r²SCAN+rVV10 with PAW at 450 eV, in the DFT code. The learned potential PET-MAD searched for the face's reconstruction and the film's placing, and DFT relaxed the lowest that it found, with the ceramic's lower half held and the film's outer layers rigid. There is no dipole correction. Each material's crystal and surface energy, and an insulator's band edges, were calculated once beforehand, and aren't among this design's timed runs.", "check_against_measurements": {"summary": "This method failed its check. On 45 pairs that would react, changes in the work of adhesion were 1.3 J/m² from those of liquid drops, mostly read at second hand, where 0.45 was allowed and predicting none gives 0.94. Under half of the large changes had the right sign. The drops' works were divided by 0.78, for temperature. A real drop lies on the products of its reaction, while this film lies on the unreacted crystal. The angle was not scored, and the height and any barrier are unchecked.", "properties": {}}, "known_limit": "The work to part is the strained film's, while the metal's surface energy is the unstrained one. The contact angle, the cap on the work of adhesion and any interface energy therefore mix the two, and may be biased where the strain changes the film's area by over 5%, as it does in this cell. The size of that bias wasn't calculated.", "warnings": ["To fit the cell, the film is strained by over 7% in one direction, far more than a thick film would hold. The work to part is that strained film's, while the metal's surface energy, which sets the contact angle and caps the work of adhesion, is the unstrained one."], "work_of_adhesion_J_per_m2": 2.42, "work_to_part_J_per_m2": 3.18, "work_to_part_before_sides_relax_J_per_m2": 4.85, "work_to_part_by_PET_MAD_J_per_m2": 2.89, "given_back_as_sides_relax_J_per_m2": {"film": 0.13, "ceramic": 1.54}, "contact_angle_degrees": 0, "metal_surface_energy_J_per_m2": 1.21, "ceramic_surface_energy_mean_of_both_faces_J_per_m2": 1.83, "first_layer_above_highest_ceramic_atom_angstrom": 0.88, "first_layer_to_nearest_ceramic_atom": {"Y–O": {"least_angstrom": 2.21, "mean_angstrom": 2.4, "film_atoms": 10, "film_atoms_near_the_least": 9, "near_means_within_angstrom": 0.35}, "Y–Ge": {"least_angstrom": 2.78, "mean_angstrom": 3.39, "film_atoms": 10, "film_atoms_near_the_least": 3, "near_means_within_angstrom": 0.35}, "Y–Hf": {"least_angstrom": 3.23, "mean_angstrom": 3.54, "film_atoms": 10, "film_atoms_near_the_least": 7, "near_means_within_angstrom": 0.35}}, "in_the_top_angstrom_of_a_cell_of_the_bare_face": "5 O", "area_angstrom2": 128.7, "film_principal_strains": [0.0791, 0.0244], "angle_as_laid_between_film_shortest_in_plane_bond_and_face_shortest_repeat_degrees": 0.0, "k_mesh": [4, 2, 1], "electron_barrier_with_HSE06_edges_eV": 1.73, "ceramic_HSE06_gap_on_its_mesh_eV": 6.27, "barrier_range_over_the_middle_atoms_eV": 1.06, "barrier_definition": "The bulk's HSE06 conduction edge, lined up on the electrostatic potential at the slab's middle atoms, less the slab's r²SCAN+rVV10 Fermi level. The range is the span of those atoms' line-ups. That span is between single sites of a thin, relaxed slab, and isn't the mean's error. In 173 test designs the innermost atoms alone moved the mean by at most about 0.25 eV.", "bulk_HSE06_and_r2SCAN_edges_seconds_on_16_CPUs": 67, "crystals": ["HfGeO₄ is indexed in I41/a, with a = 4.846 Å, c = 10.479 Å, as DFT relaxed it. It started from the Crystallography Open Database's entry 1001684, which PET-MAD relaxed first."], "structure_relaxed_by_PET_MAD": {"cell_angstrom": [[-6.853, 0.0, 0.0], [0.0, -18.781, 0.0], [0.0, 0.0, 29.222]], "elements": ["O", "O", "O", "O", "O", "O", "O", "O", "O", "O", "O", "O", "Ge", "Ge", "Ge", "Ge", "Ge", "Ge", "Hf", "Hf", "Hf", "Hf", "Hf", "Hf", "O", "O", "O", "O", "O", "O", "O", "O", "O", "O", "O", "O", "O", "O", "O", "O", "O", "O", "O", "O", "O", "O", "O", "O", "Ge", "Ge", "Ge", "Hf", "Hf", "Hf", "Hf", "Hf", "Hf", "Ge", "Ge", "Ge", "O", "O", "O", "O", "O", "O", "O", "O", "O", "O", "O", "O", "O", "O", "O", "O", "O", "O", "O", "O", "O", "O", "O", "O", "Ge", "Ge", "Ge", "Hf", "Hf", "Hf", "Ge", "Ge", "Ge", "Hf", "Hf", "Hf", "O", "O", "O", "O", "O", "O", "O", "O", "O", "O", "O", "O", "Y", "Y", "Y", "Y", "Y", "Y", "Y", "Y", "Y", "Y", "Y", "Y", "Y", "Y", "Y", "Y", "Y", "Y", "Y", "Y", "Y", "Y", "Y", "Y", "Y", "Y", "Y", "Y", "Y", "Y", "Y", "Y", "Y", "Y", "Y", "Y", "Y", "Y", "Y", "Y"], "positions_angstrom": [[-4.477, -11.488, 5.5], [-4.477, -5.228, 5.5], [-4.477, -17.748, 5.5], [-1.642, -11.276, 5.956], [-1.642, -5.016, 5.956], [-1.642, -17.536, 5.956], [-0.134, -7.245, 5.787], [-0.134, -0.985, 5.787], [-0.134, -13.505, 5.787], [-3.188, -7.73, 6.148], [-3.188, -1.47, 6.148], [-3.188, -13.99, 6.148], [-1.65, -6.818, 6.524], [-1.65, -0.558, 6.524], [-1.65, -13.078, 6.524], [-0.171, -10.164, 6.681], [-0.171, -3.904, 6.681], [-0.171, -16.425, 6.681], [-5.12, -6.795, 6.543], [-5.12, -0.535, 6.543], [-5.12, -13.055, 6.543], [-3.523, -10.111, 6.601], [-3.523, -3.851, 6.601], [-3.523, -16.371, 6.601], [-5.503, -9.225, 6.473], [-5.503, -2.965, 6.473], [-5.503, -15.485, 6.473], [-1.54, -9.323, 7.36], [-1.54, -3.063, 7.36], [-1.54, -15.583, 7.36], [-6.332, -11.527, 7.523], [-6.332, -5.266, 7.523], [-6.332, -17.787, 7.523], [-3.671, -11.814, 7.761], [-3.671, -5.554, 7.761], [-3.671, -18.074, 7.761], [-1.395, -6.937, 8.318], [-1.395, -0.677, 8.318], [-1.395, -13.198, 8.318], [-5.445, -7.221, 8.663], [-5.445, -0.961, 8.663], [-5.445, -13.481, 8.663], [-3.692, -9.315, 8.645], [-3.692, -3.055, 8.645], [-3.692, -15.575, 8.645], [-6.65, -9.656, 9.286], [-6.65, -3.396, 9.286], [-6.65, -15.916, 9.286], [-5.14, -8.756, 9.482], [-5.14, -2.496, 9.482], [-5.14, -15.016, 9.482], [-1.713, -8.756, 9.482], [-1.713, -2.496, 9.482], [-1.713, -15.016, 9.482], [0.0, -11.886, 9.482], [0.0, -5.626, 9.482], [0.0, -18.146, 9.482], [-3.426, -11.886, 9.482], [-3.426, -5.626, 9.482], [-3.426, -18.147, 9.482], [-1.926, -10.956, 9.715], [-1.923, -4.702, 9.703], [-1.922, -17.225, 9.704], [-4.94, -11.412, 10.293], [-4.927, -5.126, 10.282], [-4.912, -17.602, 10.278], [-3.1, -7.207, 10.241], [-3.083, -0.915, 10.264], [-3.095, -13.445, 10.26], [-0.301, -7.425, 10.692], [-0.291, -1.164, 10.669], [-0.334, -13.652, 10.684], [-4.851, -8.863, 11.296], [-4.836, -2.553, 11.284], [-4.86, -15.047, 11.251], [-2.128, -9.118, 11.626], [-2.182, -2.836, 11.621], [-2.084, -15.355, 11.557], [-0.269, -11.237, 11.733], [-0.224, -4.889, 11.667], [-0.153, -17.368, 11.598], [-3.279, -11.628, 12.326], [-3.232, -5.378, 12.268], [-3.246, -17.848, 12.259], [-1.745, -10.578, 12.688], [-1.716, -4.287, 12.661], [-1.641, -16.895, 12.583], [-3.292, -7.467, 12.294], [-3.326, -1.163, 12.314], [-3.348, -13.813, 12.277], [0.123, -7.663, 12.401], [0.158, -1.343, 12.371], [-0.025, -13.889, 12.41], [-5.248, -10.747, 12.245], [-5.22, -4.447, 12.266], [-5.143, -16.849, 12.245], [-5.332, -6.609, 12.853], [-5.359, -0.233, 12.819], [-5.374, -12.968, 12.921], [-1.363, -7.143, 13.292], [-1.356, -0.834, 13.171], [-1.511, -13.472, 13.41], [0.501, -9.163, 13.385], [0.647, -2.812, 13.337], [0.395, -15.366, 13.398], [-3.678, -8.263, 14.206], [-3.639, -1.3, 14.431], [-3.77, -15.309, 13.708], [-1.634, -0.924, 15.357], [-4.821, 0.533, 15.289], [-1.425, -4.814, 15.491], [-4.982, -2.87, 15.256], [-1.568, -8.516, 15.097], [-4.789, -6.464, 15.218], [-1.743, -12.126, 15.285], [-4.961, -9.845, 15.33], [-1.779, -15.656, 15.073], [-5.151, -14.266, 15.065], [-2.723, -2.843, 18.17], [-6.136, -0.949, 18.098], [-2.721, -6.579, 18.106], [-6.125, -4.671, 18.158], [-2.751, -10.276, 18.119], [-6.184, -8.348, 18.031], [-2.776, -14.013, 18.017], [-6.232, -12.151, 17.981], [-2.786, 1.051, 18.062], [-6.217, -15.966, 18.011], [-1.56, -0.904, 20.88], [-4.987, 0.974, 20.88], [-1.56, -4.66, 20.88], [-4.987, -2.782, 20.88], [-1.56, -8.416, 20.88], [-4.987, -6.538, 20.88], [-1.56, -12.172, 20.88], [-4.987, -10.294, 20.88], [-1.56, -15.928, 20.88], [-4.987, -14.05, 20.88], [-2.703, -2.782, 23.722], [-6.129, -0.904, 23.722], [-2.703, -6.538, 23.722], [-6.129, -4.66, 23.722], [-2.703, -10.294, 23.722], [-6.129, -8.416, 23.722], [-2.703, -14.05, 23.722], [-6.129, -12.172, 23.722], [-2.703, 0.974, 23.722], [-6.129, -15.928, 23.722]]}, "structure_relaxed_by_DFT": {"cell_angstrom": [[-6.853, 0.0, 0.0], [0.0, -18.781, 0.0], [0.0, 0.0, 29.222]], "elements": ["O", "O", "O", "O", "O", "O", "O", "O", "O", "O", "O", "O", "Ge", "Ge", "Ge", "Ge", "Ge", "Ge", "Hf", "Hf", "Hf", "Hf", "Hf", "Hf", "O", "O", "O", "O", "O", "O", "O", "O", "O", "O", "O", "O", "O", "O", "O", "O", "O", "O", "O", "O", "O", "O", "O", "O", "Ge", "Ge", "Ge", "Hf", "Hf", "Hf", "Hf", "Hf", "Hf", "Ge", "Ge", "Ge", "O", "O", "O", "O", "O", "O", "O", "O", "O", "O", "O", "O", "O", "O", "O", "O", "O", "O", "O", "O", "O", "O", "O", "O", "Ge", "Ge", "Ge", "Hf", "Hf", "Hf", "Ge", "Ge", "Ge", "Hf", "Hf", "Hf", "O", "O", "O", "O", "O", "O", "O", "O", "O", "O", "O", "O", "Y", "Y", "Y", "Y", "Y", "Y", "Y", "Y", "Y", "Y", "Y", "Y", "Y", "Y", "Y", "Y", "Y", "Y", "Y", "Y", "Y", "Y", "Y", "Y", "Y", "Y", "Y", "Y", "Y", "Y", "Y", "Y", "Y", "Y", "Y", "Y", "Y", "Y", "Y", "Y"], "positions_angstrom": [[-4.477, -11.488, 5.5], [-4.477, -5.228, 5.5], [-4.477, -17.748, 5.5], [-1.642, -11.276, 5.956], [-1.642, -5.016, 5.956], [-1.642, -17.536, 5.956], [-0.134, -7.245, 5.787], [-0.134, -0.985, 5.787], [-0.134, -13.505, 5.787], [-3.188, -7.73, 6.148], [-3.188, -1.47, 6.148], [-3.188, -13.99, 6.148], [-1.65, -6.818, 6.524], [-1.65, -0.558, 6.524], [-1.65, -13.078, 6.524], [-0.171, -10.164, 6.681], [-0.171, -3.904, 6.681], [-0.171, -16.425, 6.681], [-5.12, -6.795, 6.543], [-5.12, -0.535, 6.543], [-5.12, -13.055, 6.543], [-3.523, -10.111, 6.601], [-3.523, -3.851, 6.601], [-3.523, -16.371, 6.601], [-5.503, -9.225, 6.473], [-5.503, -2.965, 6.473], [-5.503, -15.485, 6.473], [-1.54, -9.323, 7.36], [-1.54, -3.063, 7.36], [-1.54, -15.583, 7.36], [-6.332, -11.527, 7.523], [-6.332, -5.266, 7.523], [-6.332, -17.787, 7.523], [-3.671, -11.814, 7.761], [-3.671, -5.554, 7.761], [-3.671, -18.074, 7.761], [-1.395, -6.937, 8.318], [-1.395, -0.677, 8.318], [-1.395, -13.198, 8.318], [-5.445, -7.221, 8.663], [-5.445, -0.961, 8.663], [-5.445, -13.481, 8.663], [-3.692, -9.315, 8.645], [-3.692, -3.055, 8.645], [-3.692, -15.575, 8.645], [-6.65, -9.656, 9.286], [-6.65, -3.396, 9.286], [-6.65, -15.916, 9.286], [-5.14, -8.756, 9.482], [-5.14, -2.496, 9.482], [-5.14, -15.016, 9.482], [-1.713, -8.756, 9.482], [-1.713, -2.496, 9.482], [-1.713, -15.016, 9.482], [0.0, -11.886, 9.482], [0.0, -5.626, 9.482], [0.0, -18.146, 9.482], [-3.426, -11.886, 9.482], [-3.426, -5.626, 9.482], [-3.426, -18.147, 9.482], [-1.922, -10.954, 9.654], [-1.92, -4.702, 9.652], [-1.917, -17.226, 9.65], [-4.937, -11.387, 10.257], [-4.923, -5.117, 10.25], [-4.912, -17.605, 10.262], [-3.106, -7.21, 10.202], [-3.08, -0.916, 10.229], [-3.101, -13.452, 10.221], [-0.297, -7.417, 10.673], [-0.279, -1.157, 10.648], [-0.333, -13.646, 10.646], [-4.859, -8.855, 11.269], [-4.831, -2.543, 11.252], [-4.846, -15.06, 11.215], [-2.142, -9.12, 11.575], [-2.18, -2.834, 11.57], [-2.091, -15.357, 11.508], [-0.28, -11.22, 11.672], [-0.238, -4.868, 11.629], [-0.175, -17.366, 11.588], [-3.265, -11.618, 12.218], [-3.205, -5.372, 12.216], [-3.223, -17.831, 12.235], [-1.776, -10.582, 12.655], [-1.738, -4.26, 12.648], [-1.645, -16.857, 12.589], [-3.27, -7.454, 12.279], [-3.292, -1.135, 12.313], [-3.352, -13.798, 12.257], [0.154, -7.655, 12.38], [0.184, -1.319, 12.359], [-0.028, -13.841, 12.377], [-5.278, -10.753, 12.268], [-5.252, -4.424, 12.269], [-5.165, -16.825, 12.288], [-5.305, -6.607, 12.789], [-5.33, -0.222, 12.78], [-5.366, -12.951, 12.82], [-1.334, -7.129, 13.245], [-1.332, -0.817, 13.136], [-1.508, -13.408, 13.317], [0.502, -9.155, 13.338], [0.643, -2.792, 13.29], [0.377, -15.304, 13.312], [-3.649, -8.255, 14.132], [-3.598, -1.355, 14.343], [-3.782, -15.312, 13.616], [-1.597, -0.999, 15.344], [-4.74, 0.488, 15.249], [-1.305, -4.907, 15.434], [-4.946, -2.901, 15.254], [-1.52, -8.536, 15.066], [-4.702, -6.393, 15.148], [-1.766, -12.091, 15.253], [-4.847, -9.81, 15.328], [-1.788, -15.645, 15.084], [-5.13, -14.288, 15.036], [-2.739, -2.869, 18.131], [-6.128, -0.978, 18.056], [-2.777, -6.58, 18.071], [-6.106, -4.67, 18.149], [-2.75, -10.259, 18.056], [-6.248, -8.327, 18.017], [-2.823, -14.029, 17.985], [-6.222, -12.154, 17.946], [-2.778, 1.026, 18.022], [-6.245, -15.996, 17.972], [-1.539, -0.912, 20.817], [-4.966, 0.966, 20.817], [-1.539, -4.668, 20.817], [-4.966, -2.79, 20.817], [-1.539, -8.425, 20.817], [-4.966, -6.547, 20.817], [-1.539, -12.181, 20.817], [-4.966, -10.303, 20.817], [-1.539, -15.937, 20.817], [-4.966, -14.059, 20.817], [-2.681, -2.79, 23.659], [-6.108, -0.912, 23.659], [-2.681, -6.547, 23.659], [-6.108, -4.668, 23.659], [-2.681, -10.303, 23.659], [-6.108, -8.425, 23.659], [-2.681, -14.059, 23.659], [-6.108, -12.181, 23.659], [-2.681, 0.966, 23.659], [-6.108, -15.937, 23.659]]}, "work_of_adhesion_is_capped": "The calculated work to part is larger than the metal's own work of cohesion, so the work of adhesion is the latter. The work to part is the interface's, and a margin of under about 0.1 J/m² doesn't settle which would break first.", "notes_on_the_results": {"warnings": ["The ceramic's top, from which the height is taken, is at its highest O, and 0.75 Å above the bare face's. Of the atoms in its outer 1 Å, 7 of 12 O have risen by 0.11 to 0.88 Å and 1 of 2 Ge has risen by 0.34 Å. The rest have kept their heights within 0.1 Å.", "By PET-MAD's energies of known phases, these two would react, by 1.22 eV an atom. This is their contact before any new phase has grown."]}, "run_times": ["search of a film's placings with PET-MAD (148 atoms): 179 s on 16 vCPUs (AMD EPYC).", "r²SCAN+rVV10 relaxation of a slab, 6 runs (40 to 148 atoms): 28 to 2,563 s each on 16 vCPUs (AMD EPYC).", "r²SCAN+rVV10 levels of a slab (148 atoms): 195 s on 16 vCPUs (AMD EPYC)."]}